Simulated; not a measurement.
{"material": "amorphous Al₀.₆Ta₀.₄O₁.₉ on Ge", "family": "amorphous insulators on silicon, germanium and other cubic channels", "design": {"channel": "Ge", "host": "Al", "guest": "Ta", "share": 0.4, "nitrogen": 0}, "what": "one periodic stack of amorphous Al₀.₆Ta₀.₄O₁.₉ and Ge(001), with two interfaces", "formula": "Al29Ta19Ge88O107", "method": "A stack is periodic, with two abrupt interfaces on Ge(001), and has no native oxide, interlayer, hydrogen or fixed charge. The insulator has just enough extra anions to take the electrons of the faces' cut bonds. The insulator was melted and quenched between the faces by the learned potential PET-MAD, with every mass set to 25 u, under restraints that keep the channel whole, its back bonds free of anions, the anions apart and the film unpolarised. Then r²SCAN relaxed it for up to about eight steps at one k-point, with the channel's inner planes held, and lined up the two sides by the potentials at their atoms. The insulator's edges are medians over 6 cells of the glass alone, which PET-MAD quenched and r²SCAN relaxed. They are from PBE0 with 1/ε∞ of exact exchange, in one snapshot of PET-MAD's zero-point and 300 K vibrations. The channel's edges are HSE06's at r²SCAN's lattice, with the valence edge raised as spin–orbit coupling raises r²SCAN's. The code is our DFT code, but for the channel's lattice and spin–orbit shift and the glass's ε∞, which are VASP's.", "check_against_measurements": {"summary": "This method failed its check, against internal photoemission from one group on 12 channels and photoemission from seven groups on silicon. Between channels, a change in the insulator's conduction edge over the channel's valence edge was 0.68 eV off (root mean square), where 0.5 was allowed and predicting no change gives 0.70. A change of insulator was 0.69 eV off for electrons, against 0.64, and 0.87 for holes, against 0.92. Without silica, both were about twice as far off as predicting no change. Against internal photoemission, the conduction edges of insulators other than silica lay 0.5 eV too low on silicon, on average, and 0.5 eV too high on germanium. Barriers for holes were 0.7 eV too high on average, and Al₂O₃'s and HfO₂'s on silicon 0.9 to 2.3 eV too high. Nine of the alloy channels weren't compared, SiGe among them. The channel's gap, which the barrier for electrons subtracts, is unchecked, as are the density, the permittivity and the bonds.", "properties": {}}, "caveats": ["The potential feels no long-range field, and it sets where the ions near the interface end up, and so the interface's dipole. Melting eight pairs again in r²SCAN moved their mean barriers by up to 0.7 eV, and the standard errors leave that out.", "A stack has a gap if r²SCAN gives it over 0.3 eV at its one k-point. The others are averaged in, and the mean is unsound if they are the majority.", "By our own rule, a cell is partly crystallised if its cations' strongest Bragg peak is over half a perfect crystal's. Glassy ones have 0.15 to 0.4 of it, and some lie between.", "The hybrid's gaps of these glasses can miss those of real films by about 2 eV either way. Silica's is 9.9 eV against a measured 8.9 (Afanas'ev and Stesmans, 2000)."], "against_photoemission": "This very pair wasn't compared. In the check's Al₂O₃ on Ge, the insulator's conduction edge over the channel's valence edge is 0.58 eV above one group's measured value, and the barrier for holes is 0.48 eV above what follows from that group's gap of the insulator. This design may miss by another amount.", "this_stack": {"electron_barrier_ev": 2.091, "hole_barrier_ev": 3.779, "r2scan_gap_at_one_k_point_ev": 0.901}, "mean_of_all_stacks": {"electron_barrier_ev": 2.31, "hole_barrier_ev": 3.56, "percent_with_a_gap": 100.0}, "partly_crystallised": false, "strongest_bragg_peak_of_the_cations": 0.17, "mean_atom_of_the_channel_faces": {"bonds_to_insulator_anions": 2.125, "bonds_to_insulator_cations": 0.062, "bonds_along_the_face": 0.0, "share_with_under_four_bonds": 0.0}, "largest_force_left_ev_angstrom": 0.173, "quench_ps": 13.8, "structure_from_learned_potential": {"lattice_angstrom": [[11.361, 0.0, 0.0], [0.0, 11.361, 0.0], [0.0, 0.0, 32.469]], "sites_fractional": [["Ge", 0.0136, 0.0208, 0.4415], ["Ge", 0.2294, 0.2266, 0.4342], ["Ge", 0.9936, 0.472, 0.4373], ["Ge", 0.2845, 0.779, 0.4286], ["Ge", 0.4877, 0.9882, 0.4396], ["Ge", 0.774, 0.2803, 0.4332], ["Ge", 0.5016, 0.5182, 0.4357], ["Ge", 0.7067, 0.7298, 0.438], ["Ge", 0.1258, 0.3697, 0.3906], ["Ge", 0.3764, 0.1227, 0.3939], ["Ge", 0.1218, 0.8823, 0.3954], ["Ge", 0.3809, 0.6297, 0.3877], ["Ge", 0.6217, 0.3815, 0.3936], ["Ge", 0.876, 0.1242, 0.3947], ["Ge", 0.6198, 0.8778, 0.3923], ["Ge", 0.8759, 0.6278, 0.4005], ["Ge", 0.998, 0.2467, 0.349], ["Ge", 0.25, 0.0001, 0.3501], ["Ge", 0.9989, 0.7503, 0.3532], ["Ge", 0.2497, 0.5004, 0.3495], ["Ge", 0.5009, 0.25, 0.3512], ["Ge", 0.7507, 0.001, 0.351], ["Ge", 0.5041, 0.754, 0.3468], ["Ge", 0.7525, 0.5057, 0.3517], ["Ge", 0.125, 0.125, 0.3062], ["Ge", 0.375, 0.375, 0.3062], ["Ge", 0.125, 0.625, 0.3062], ["Ge", 0.375, 0.875, 0.3062], ["Ge", 0.625, 0.125, 0.3062], ["Ge", 0.875, 0.375, 0.3062], ["Ge", 0.625, 0.625, 0.3062], ["Ge", 0.875, 0.875, 0.3062], ["Ge", 0.0, 0.0, 0.2624], ["Ge", 0.25, 0.25, 0.2624], ["Ge", 0.0, 0.5, 0.2624], ["Ge", 0.25, 0.75, 0.2624], ["Ge", 0.5, 0.0, 0.2624], ["Ge", 0.75, 0.25, 0.2624], ["Ge", 0.5, 0.5, 0.2624], ["Ge", 0.75, 0.75, 0.2624], ["Ge", 0.125, 0.375, 0.2187], ["Ge", 0.375, 0.125, 0.2187], ["Ge", 0.125, 0.875, 0.2187], ["Ge", 0.375, 0.625, 0.2187], ["Ge", 0.625, 0.375, 0.2187], ["Ge", 0.875, 0.125, 0.2187], ["Ge", 0.625, 0.875, 0.2187], ["Ge", 0.875, 0.625, 0.2187], ["Ge", 0.0, 0.25, 0.1749], ["Ge", 0.25, 0.0, 0.1749], ["Ge", 0.0, 0.75, 0.1749], ["Ge", 0.25, 0.5, 0.1749], ["Ge", 0.5, 0.25, 0.1749], ["Ge", 0.75, 0.0, 0.1749], ["Ge", 0.5, 0.75, 0.1749], ["Ge", 0.75, 0.5, 0.1749], ["Ge", 0.125, 0.125, 0.1312], ["Ge", 0.375, 0.375, 0.1312], ["Ge", 0.125, 0.625, 0.1312], ["Ge", 0.375, 0.875, 0.1312], ["Ge", 0.625, 0.125, 0.1312], ["Ge", 0.875, 0.375, 0.1312], ["Ge", 0.625, 0.625, 0.1312], ["Ge", 0.875, 0.875, 0.1312], ["Ge", 0.9968, 0.0028, 0.0837], ["Ge", 0.251, 0.2472, 0.0878], ["Ge", 0.003, 0.4975, 0.0885], ["Ge", 0.2511, 0.7521, 0.088], ["Ge", 0.5097, 0.9953, 0.0863], ["Ge", 0.7585, 0.2399, 0.0861], ["Ge", 0.5098, 0.4957, 0.0889], ["Ge", 0.7515, 0.7512, 0.0859], ["Ge", 0.1261, 0.3724, 0.0451], ["Ge", 0.3802, 0.1251, 0.046], ["Ge", 0.1304, 0.879, 0.0424], ["Ge", 0.39, 0.6288, 0.0493], ["Ge", 0.641, 0.3745, 0.0463], ["Ge", 0.8791, 0.127, 0.0342], ["Ge", 0.6457, 0.8856, 0.0386], ["Ge", 0.8848, 0.6234, 0.0451], ["Ge", 0.0139, 0.2686, 0.9907], ["Ge", 0.2725, 0.9928, 0.0003], ["Ge", 0.0482, 0.7099, 0.0045], ["Ge", 0.2644, 0.5025, 0.0112], ["Ge", 0.4854, 0.2783, 0.0075], ["Ge", 0.7595, 0.0134, 0.9766], ["Ge", 0.4846, 0.7723, 0.0044], ["Ge", 0.7807, 0.4819, 0.0019], ["O", 0.4427, 0.3441, 0.6959], ["O", 0.9653, 0.9758, 0.4891], ["O", 0.3235, 0.6604, 0.5468], ["O", 0.5303, 0.7235, 0.604], ["Al", 0.9745, 0.5283, 0.6168], ["Ta", 0.0574, 0.8083, 0.8216], ["O", 0.2981, 0.3262, 0.7594], ["O", 0.5616, 0.0523, 0.5669], ["O", 0.2693, 0.7024, 0.9053], ["O", 0.7677, 0.8171, 0.7337], ["O", 0.6766, 0.2387, 0.6803], ["O", 0.3637, 0.8657, 0.9976], ["Al", 0.7978, 0.8665, 0.8251], ["O", 0.551, 0.1097, 0.8887], ["O", 0.0097, 0.7431, 0.952], ["O", 0.6995, 0.2295, 0.4772], ["O", 0.9137, 0.2768, 0.7097], ["O", 0.7507, 0.7617, 0.9242], ["Ta", 0.3511, 0.4672, 0.728], ["O", 0.7506, 0.0278, 0.5298], ["O", 0.1813, 0.9455, 0.6771], ["Al", 0.1236, 0.6792, 0.917], ["O", 0.4747, 0.8498, 0.5431], ["O", 0.1623, 0.697, 0.684], ["Al", 0.2349, 0.4558, 0.8974], ["O", 0.2938, 0.2621, 0.4799], ["Al", 0.9094, 0.0188, 0.5371], ["O", 0.6141, 0.6134, 0.4544], ["O", 0.6629, 0.1682, 0.7646], ["O", 0.5862, 0.6259, 0.8902], ["Al", 0.4288, 0.3654, 0.9309], ["Ta", 0.1845, 0.8274, 0.7162], ["O", 0.0759, 0.8439, 0.7562], ["O", 0.607, 0.3892, 0.75], ["Ta", 0.9418, 0.4248, 0.9083], ["O", 0.9431, 0.1631, 0.5559], ["Ta", 0.046, 0.3699, 0.7074], ["O", 0.8124, 0.0525, 0.6991], ["O", 0.1332, 0.546, 0.6083], ["O", 0.5808, 0.6786, 0.7702], ["O", 0.6842, 0.5383, 0.9654], ["O", 0.418, 0.6639, 0.8443], ["Ta", 0.6339, 0.8974, 0.5288], ["O", 0.4556, 0.2121, 0.6261], ["Al", 0.117, 0.1009, 0.8042], ["O", 0.2379, 0.6861, 0.4687], ["Ta", 0.4364, 0.0154, 0.8698], ["Al", 0.9067, 0.0413, 0.8966], ["O", 0.6733, 0.7846, 0.8374], ["O", 0.6608, 0.2498, 0.8408], ["O", 0.2763, 0.3077, 0.9138], ["Al", 0.2797, 0.3346, 0.8146], ["Al", 0.2038, 0.9475, 0.6239], ["O", 0.8983, 0.2049, 0.6287], ["Al", 0.8295, 0.1935, 0.6768], ["O", 0.5059, 0.7276, 0.9515], ["O", 0.2128, 0.4841, 0.6984], ["O", 0.4867, 0.8701, 0.8906], ["O", 0.4217, 0.1366, 0.7254], ["O", 0.384, 0.8762, 0.4539], ["Al", 0.6059, 0.8284, 0.9248], ["O", 0.9611, 0.1589, 0.8011], ["O", 0.8824, 0.3742, 0.4555], ["O", 0.0822, 0.6774, 0.5346], ["Al", 0.0407, 0.1727, 0.6005], ["Al", 0.2083, 0.4133, 0.5913], ["O", 0.4544, 0.9942, 0.8117], ["O", 0.1671, 0.6126, 0.9853], ["O", 0.0339, 0.7568, 0.8795], ["O", 0.808, 0.139, 0.8726], ["O", 0.348, 0.5507, 0.7761], ["O", 0.9909, 0.4803, 0.6687], ["Ta", 0.7841, 0.1636, 0.8102], ["O", 0.2321, 0.0771, 0.7651], ["O", 0.1046, 0.9639, 0.8274], ["O", 0.4162, 0.481, 0.4784], ["O", 0.5935, 0.9953, 0.6551], ["O", 0.6954, 0.8128, 0.4845], ["O", 0.2434, 0.4674, 0.8432], ["Al", 0.4193, 0.6584, 0.906], ["O", 0.0888, 0.4955, 0.4796], ["O", 0.8313, 0.3324, 0.7931], ["Ta", 0.4272, 0.9849, 0.7547], ["O", 0.5217, 0.2517, 0.9551], ["O", 0.7846, 0.5609, 0.7507], ["Ta", 0.7218, 0.9218, 0.6934], ["Al", 0.2265, 0.5808, 0.6521], ["O", 0.7452, 0.156, 0.9519], ["Al", 0.5545, 0.3622, 0.8409], ["Al", 0.2662, 0.195, 0.7323], ["Al", 0.7017, 0.6766, 0.7345], ["O", 0.2622, 0.4372, 0.5394], ["O", 0.6322, 0.9539, 0.9532], ["O", 0.1196, 0.1295, 0.4522], ["O", 0.2932, 0.0909, 0.8768], ["Al", 0.8562, 0.2849, 0.5817], ["O", 0.3487, 0.6722, 0.6349], ["O", 0.1382, 0.1595, 0.9816], ["O", 0.0507, 0.4036, 0.7635], ["O", 0.1932, 0.8156, 0.5943], ["O", 0.9056, 0.7746, 0.8053], ["O", 0.0527, 0.0892, 0.8984], ["O", 0.8831, 0.9597, 0.9445], ["Al", 0.3727, 0.3601, 0.5083], ["O", 0.769, 0.0027, 0.8034], ["O", 0.3392, 0.8518, 0.7397], ["O", 0.8609, 0.5697, 0.9036], ["O", 0.5517, 0.3625, 0.895], ["O", 0.7873, 0.3504, 0.9071], ["O", 0.7956, 0.86, 0.6477], ["O", 0.9413, 0.6869, 0.6051], ["O", 0.5573, 0.471, 0.6333], ["Al", 0.0522, 0.7694, 0.576], ["Al", 0.9967, 0.3196, 0.8057], ["O", 0.121, 0.2975, 0.599], ["Al", 0.8378, 0.8067, 0.6005], ["O", 0.3636, 0.9466, 0.6152], ["O", 0.3213, 0.4365, 0.6269], ["O", 0.1004, 0.5213, 0.9119], ["Al", 0.9018, 0.8093, 0.9152], ["O", 0.177, 0.7008, 0.8114], ["O", 0.3787, 0.394, 0.9867], ["O", 0.4332, 0.5837, 0.6989], ["Ta", 0.5791, 0.6553, 0.8264], ["Ta", 0.4914, 0.0559, 0.6179], ["O", 0.945, 0.8888, 0.5699], ["O", 0.3743, 0.5072, 0.9158], ["O", 0.2767, 0.0301, 0.9475], ["O", 0.7132, 0.2562, 0.564], ["O", 0.9798, 0.3818, 0.8557], ["O", 0.7152, 0.816, 0.5684], ["O", 0.1219, 0.05, 0.602], ["O", 0.8735, 0.9078, 0.8711], ["O", 0.4239, 0.3089, 0.8253], ["Ta", 0.5772, 0.2481, 0.7246], ["Ta", 0.1828, 0.156, 0.9237], ["O", 0.5548, 0.0287, 0.4873], ["O", 0.5655, 0.9452, 0.7318], ["O", 0.492, 0.2757, 0.5273], ["Al", 0.2882, 0.6047, 0.8216], ["Al", 0.4477, 0.3621, 0.641], ["Ta", 0.6251, 0.1799, 0.5251], ["Ta", 0.5225, 0.6224, 0.6506], ["Ta", 0.6736, 0.2324, 0.906], ["Al", 0.7175, 0.608, 0.9195], ["O", 0.6347, 0.4901, 0.8215], ["O", 0.6422, 0.6844, 0.683], ["O", 0.902, 0.4103, 0.9761], ["O", 0.8967, 0.4296, 0.5871], ["Al", 0.7332, 0.4447, 0.7776], ["O", 0.1599, 0.2466, 0.6983], ["O", 0.0417, 0.2953, 0.9354], ["Ta", 0.1969, 0.5875, 0.5115], ["Ta", 0.3772, 0.7691, 0.5832], ["O", 0.1514, 0.2482, 0.8196]]}, "structure_after_r2scan": {"lattice_angstrom": [[11.361, 0.0, 0.0], [0.0, 11.361, 0.0], [0.0, 0.0, 32.469]], "sites_fractional": [["Ge", 0.0101, 0.0228, 0.4406], ["Ge", 0.2247, 0.2258, 0.4335], ["Ge", 0.9875, 0.4705, 0.4359], ["Ge", 0.2794, 0.7805, 0.4281], ["Ge", 0.4826, 0.9866, 0.4383], ["Ge", 0.7694, 0.2808, 0.4325], ["Ge", 0.4948, 0.5199, 0.4359], ["Ge", 0.7016, 0.7267, 0.4373], ["Ge", 0.1229, 0.3702, 0.3906], ["Ge", 0.3732, 0.1242, 0.3938], ["Ge", 0.1179, 0.8833, 0.3954], ["Ge", 0.3762, 0.6313, 0.3879], ["Ge", 0.6162, 0.3819, 0.3942], ["Ge", 0.872, 0.1254, 0.3946], ["Ge", 0.6174, 0.8762, 0.3924], ["Ge", 0.8729, 0.6286, 0.4009], ["Ge", 0.997, 0.2458, 0.3486], ["Ge", 0.249, 0.9992, 0.3497], ["Ge", 0.9974, 0.7496, 0.3525], ["Ge", 0.248, 0.4993, 0.3489], ["Ge", 0.4996, 0.2492, 0.3504], ["Ge", 0.7492, 0.9996, 0.3504], ["Ge", 0.5022, 0.7526, 0.3464], ["Ge", 0.7501, 0.505, 0.3519], ["Ge", 0.125, 0.125, 0.3062], ["Ge", 0.375, 0.375, 0.3062], ["Ge", 0.125, 0.625, 0.3062], ["Ge", 0.375, 0.875, 0.3062], ["Ge", 0.625, 0.125, 0.3062], ["Ge", 0.875, 0.375, 0.3062], ["Ge", 0.625, 0.625, 0.3062], ["Ge", 0.875, 0.875, 0.3062], ["Ge", 0.0, 0.0, 0.2624], ["Ge", 0.25, 0.25, 0.2624], ["Ge", 0.0, 0.5, 0.2624], ["Ge", 0.25, 0.75, 0.2624], ["Ge", 0.5, 0.0, 0.2624], ["Ge", 0.75, 0.25, 0.2624], ["Ge", 0.5, 0.5, 0.2624], ["Ge", 0.75, 0.75, 0.2624], ["Ge", 0.125, 0.375, 0.2187], ["Ge", 0.375, 0.125, 0.2187], ["Ge", 0.125, 0.875, 0.2187], ["Ge", 0.375, 0.625, 0.2187], ["Ge", 0.625, 0.375, 0.2187], ["Ge", 0.875, 0.125, 0.2187], ["Ge", 0.625, 0.875, 0.2187], ["Ge", 0.875, 0.625, 0.2187], ["Ge", 0.0, 0.25, 0.1749], ["Ge", 0.25, 0.0, 0.1749], ["Ge", 0.0, 0.75, 0.1749], ["Ge", 0.25, 0.5, 0.1749], ["Ge", 0.5, 0.25, 0.1749], ["Ge", 0.75, 0.0, 0.1749], ["Ge", 0.5, 0.75, 0.1749], ["Ge", 0.75, 0.5, 0.1749], ["Ge", 0.125, 0.125, 0.1312], ["Ge", 0.375, 0.375, 0.1312], ["Ge", 0.125, 0.625, 0.1312], ["Ge", 0.375, 0.875, 0.1312], ["Ge", 0.625, 0.125, 0.1312], ["Ge", 0.875, 0.375, 0.1312], ["Ge", 0.625, 0.625, 0.1312], ["Ge", 0.875, 0.875, 0.1312], ["Ge", 0.9943, 0.0033, 0.084], ["Ge", 0.2483, 0.2486, 0.0882], ["Ge", 0.0011, 0.4982, 0.089], ["Ge", 0.2494, 0.7532, 0.0883], ["Ge", 0.5072, 0.9966, 0.0863], ["Ge", 0.7568, 0.24, 0.0863], ["Ge", 0.5082, 0.4966, 0.0893], ["Ge", 0.7496, 0.7526, 0.0865], ["Ge", 0.1209, 0.3715, 0.0452], ["Ge", 0.3749, 0.1253, 0.0459], ["Ge", 0.1266, 0.8783, 0.0425], ["Ge", 0.3871, 0.629, 0.0496], ["Ge", 0.6367, 0.3737, 0.0464], ["Ge", 0.8733, 0.1253, 0.0335], ["Ge", 0.6408, 0.8834, 0.0387], ["Ge", 0.8797, 0.623, 0.0455], ["Ge", 0.008, 0.2662, 0.9923], ["Ge", 0.2679, 0.9921, 0.0012], ["Ge", 0.042, 0.7097, 0.0053], ["Ge", 0.2579, 0.5032, 0.0132], ["Ge", 0.4797, 0.2783, 0.0083], ["Ge", 0.7476, 0.01, 0.9788], ["Ge", 0.4788, 0.7725, 0.0052], ["Ge", 0.7737, 0.4835, 0.0026], ["O", 0.4283, 0.3381, 0.6961], ["O", 0.9605, 0.9766, 0.4884], ["O", 0.3177, 0.6562, 0.5466], ["O", 0.5194, 0.7206, 0.6034], ["Al", 0.9643, 0.5248, 0.6168], ["Ta", 0.0406, 0.8043, 0.821], ["O", 0.2846, 0.3197, 0.7603], ["O", 0.5533, 0.051, 0.5662], ["O", 0.2557, 0.7026, 0.9071], ["O", 0.753, 0.8157, 0.7339], ["O", 0.6649, 0.2381, 0.6816], ["O", 0.3609, 0.8677, 0.9972], ["Al", 0.7818, 0.8654, 0.8269], ["O", 0.5369, 0.1072, 0.8884], ["O", 0.9991, 0.74, 0.9528], ["O", 0.6961, 0.2291, 0.4773], ["O", 0.8998, 0.2703, 0.7109], ["O", 0.7374, 0.7592, 0.9247], ["Ta", 0.3366, 0.4609, 0.7285], ["O", 0.7429, 0.0251, 0.5293], ["O", 0.1723, 0.9392, 0.6774], ["Al", 0.1092, 0.6781, 0.9166], ["O", 0.4646, 0.8499, 0.5431], ["O", 0.1579, 0.6897, 0.6852], ["Al", 0.2218, 0.453, 0.8983], ["O", 0.292, 0.2603, 0.479], ["Al", 0.901, 0.0163, 0.5358], ["O", 0.6109, 0.6102, 0.4548], ["O", 0.6469, 0.1653, 0.7657], ["O", 0.5722, 0.6216, 0.8908], ["Al", 0.4166, 0.3641, 0.9318], ["Ta", 0.1739, 0.8215, 0.7166], ["O", 0.064, 0.8335, 0.7568], ["O", 0.5888, 0.3846, 0.7511], ["Ta", 0.9283, 0.4222, 0.9097], ["O", 0.9328, 0.16, 0.5563], ["Ta", 0.031, 0.3652, 0.7076], ["O", 0.7966, 0.047, 0.6976], ["O", 0.1229, 0.5399, 0.6095], ["O", 0.5637, 0.6785, 0.7717], ["O", 0.6744, 0.5392, 0.9667], ["O", 0.402, 0.6599, 0.8454], ["Ta", 0.6255, 0.896, 0.5278], ["O", 0.4456, 0.2105, 0.626], ["Al", 0.1002, 0.0981, 0.8046], ["O", 0.2315, 0.6892, 0.4689], ["Ta", 0.4212, 0.0128, 0.8703], ["Al", 0.8911, 0.0393, 0.8988], ["O", 0.6576, 0.7824, 0.8391], ["O", 0.6472, 0.2501, 0.842], ["O", 0.2643, 0.3058, 0.915], ["Al", 0.2647, 0.3294, 0.8154], ["Al", 0.1925, 0.9428, 0.6239], ["O", 0.8875, 0.2039, 0.6291], ["Al", 0.8163, 0.1893, 0.6769], ["O", 0.4953, 0.7252, 0.952], ["O", 0.1989, 0.4756, 0.6985], ["O", 0.4714, 0.8678, 0.8913], ["O", 0.406, 0.131, 0.727], ["O", 0.3783, 0.8771, 0.4538], ["Al", 0.5928, 0.8277, 0.925], ["O", 0.945, 0.1571, 0.8021], ["O", 0.8773, 0.3739, 0.4554], ["O", 0.0779, 0.6696, 0.5342], ["Al", 0.0295, 0.1692, 0.6009], ["Al", 0.1985, 0.4095, 0.5908], ["O", 0.4405, 0.9901, 0.8122], ["O", 0.1591, 0.6108, 0.987], ["O", 0.018, 0.7561, 0.88], ["O", 0.7924, 0.1358, 0.8738], ["O", 0.3312, 0.5474, 0.7761], ["O", 0.9745, 0.4749, 0.6688], ["Ta", 0.7687, 0.1616, 0.8117], ["O", 0.2116, 0.0731, 0.7657], ["O", 0.084, 0.9606, 0.8275], ["O", 0.4038, 0.4848, 0.4784], ["O", 0.5801, 0.9901, 0.6539], ["O", 0.6869, 0.8119, 0.4838], ["O", 0.2299, 0.4626, 0.8439], ["Al", 0.4052, 0.6574, 0.9075], ["O", 0.0853, 0.4922, 0.4781], ["O", 0.8153, 0.3316, 0.7938], ["Ta", 0.4168, 0.9788, 0.7552], ["O", 0.5136, 0.2506, 0.9554], ["O", 0.764, 0.559, 0.7502], ["Ta", 0.7082, 0.9144, 0.6916], ["Al", 0.2199, 0.574, 0.6522], ["O", 0.7327, 0.1518, 0.9526], ["Al", 0.5399, 0.3605, 0.8417], ["Al", 0.2498, 0.1886, 0.733], ["Al", 0.6828, 0.6776, 0.7354], ["O", 0.2552, 0.4336, 0.5397], ["O", 0.6219, 0.9522, 0.9532], ["O", 0.1147, 0.1312, 0.4526], ["O", 0.2772, 0.0883, 0.8768], ["Al", 0.8459, 0.2815, 0.5814], ["O", 0.338, 0.6715, 0.6344], ["O", 0.1305, 0.1569, 0.9826], ["O", 0.0352, 0.3996, 0.7638], ["O", 0.1831, 0.8123, 0.5933], ["O", 0.8872, 0.7713, 0.8066], ["O", 0.0382, 0.0852, 0.9005], ["O", 0.8713, 0.9556, 0.9463], ["Al", 0.3662, 0.36, 0.5078], ["O", 0.7536, 0.0009, 0.8049], ["O", 0.3265, 0.8466, 0.7411], ["O", 0.847, 0.5661, 0.9041], ["O", 0.5382, 0.3624, 0.8957], ["O", 0.7738, 0.3469, 0.9091], ["O", 0.7872, 0.8525, 0.6468], ["O", 0.9327, 0.6828, 0.604], ["O", 0.5467, 0.4696, 0.6346], ["Al", 0.0433, 0.7643, 0.5741], ["Al", 0.9801, 0.3174, 0.8065], ["O", 0.1142, 0.2914, 0.5992], ["Al", 0.8287, 0.8025, 0.5989], ["O", 0.351, 0.9471, 0.6141], ["O", 0.3107, 0.4345, 0.6273], ["O", 0.0874, 0.5196, 0.9124], ["Al", 0.8892, 0.8081, 0.9165], ["O", 0.1614, 0.6953, 0.8144], ["O", 0.3726, 0.393, 0.9876], ["O", 0.4147, 0.5762, 0.6975], ["Ta", 0.5632, 0.6531, 0.8278], ["Ta", 0.4801, 0.0547, 0.6165], ["O", 0.9354, 0.8832, 0.5679], ["O", 0.3603, 0.5058, 0.9167], ["O", 0.267, 0.0286, 0.9479], ["O", 0.7033, 0.2514, 0.5644], ["O", 0.965, 0.3767, 0.8569], ["O", 0.7038, 0.8141, 0.5681], ["O", 0.1051, 0.0436, 0.6038], ["O", 0.8567, 0.9068, 0.8728], ["O", 0.4089, 0.3058, 0.8269], ["Ta", 0.5625, 0.2434, 0.7251], ["Ta", 0.1701, 0.1531, 0.9244], ["O", 0.5473, 0.0288, 0.4869], ["O", 0.5535, 0.9404, 0.7313], ["O", 0.4859, 0.2762, 0.5266], ["Al", 0.2736, 0.5994, 0.822], ["Al", 0.4374, 0.3597, 0.6415], ["Ta", 0.6174, 0.1783, 0.5238], ["Ta", 0.5082, 0.6215, 0.6503], ["Ta", 0.6588, 0.2302, 0.9077], ["Al", 0.7043, 0.6061, 0.9201], ["O", 0.6195, 0.4883, 0.8218], ["O", 0.62, 0.6931, 0.6844], ["O", 0.8942, 0.4123, 0.9762], ["O", 0.8873, 0.4261, 0.5868], ["Al", 0.716, 0.4424, 0.7775], ["O", 0.1436, 0.2412, 0.6992], ["O", 0.0312, 0.2922, 0.9365], ["Ta", 0.1935, 0.5833, 0.5094], ["Ta", 0.3671, 0.7682, 0.582], ["O", 0.1357, 0.2448, 0.8205]]}, "definitions": "The barrier for holes is the channel's valence edge less the insulator's, and that for electrons is the insulator's conduction edge less the channel's. By our own rule, the glass's valence edge passes over one filled level for every 20 anions, which in oxides usually puts it 0.2 to 0.7 eV under the highest, and with nitrogen can put it further. Its conduction edge passes over up to as many empty levels that are spread over fewer than ten atoms.", "run_times": ["r²SCAN and HSE06 on the channel's crystal in our DFT code (8 atoms): 44 s on 16 vCPUs (Intel Xeon).", "melt, quench and vibrations of the glass with PET-MAD, 6 runs (110 atoms): 2,132 to 2,252 s each on 4 vCPUs (AMD EPYC).", "r²SCAN relaxation of the glass in our DFT code, 6 runs (110 atoms): 205 to 323 s each on 16 vCPUs (AMD EPYC, Intel Xeon).", "levels of the glass in our DFT code, once with HSE06 and twice with dielectric-dependent PBE0, 6 runs (110 atoms): 183 to 778 s each on 16 vCPUs (AMD EPYC, Intel Xeon).", "melt and quench of the insulator on the channel with PET-MAD, 10 runs (243 atoms): 1,032 to 1,824 s each on 16 vCPUs (AMD EPYC).", "r²SCAN relaxation of the stack in our DFT code, 10 runs (243 atoms): 218 to 941 s each on 16 vCPUs (AMD EPYC, Intel Xeon)."]}